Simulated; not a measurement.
{"formula": "Pr3Mn4Sn4", "space_group": "Immm", "property": "Bader charges", "method": {"name": "r²SCAN, with Bader's analysis of the density", "program": "our DFT code", "known_error": "In our tests on ten compounds of lanthanides with 4f in the core, our DFT code's charge on the lanthanide was 0.03 to 0.08 e higher than VASP's, and no other element's differed by more."}, "notes": ["Sites are numbered by element in the order of the structure's list, and are given only where an element's atoms differ by 0.05 e or more.", "A Bader charge is not an oxidation state: in a salt it's usually smaller, and in an alloy it also counts how the atoms share the space.", "Our own script averages the atoms' charges, and gives any maximum of the density on a bond between two like atoms of a non-metal or metalloid to those atoms.", "Electrons between the atoms, as in an electride, count as an atom's unless the density has a maximum there.", "The values leave out spin–orbit coupling.", "The remaining notes are on the crystal's structure and ground state.", "Pr is calculated as trivalent, with its 4f electrons held in the core, so their moment and levels are left out. Its PAW file is pslibrary's, regenerated with an added f projector that was set by agreement with VASP.", "The ground state's values with spin–orbit coupling are our DFT code's without it, plus the changes that VASP finds in r²SCAN, since our DFT code can't add it with our PAW files that hold 4f electrons in the core.", "r²SCAN can give a metal moments that are too large, or that the real one lacks, and can choose the wrong order.", "r²SCAN's large moments on Mn made several metals' volumes over 5% too large in our tests."], "values": {"mean_charges_e": {"Pr": 1.38, "Mn": 0.24, "Sn": -1.28}, "charges_of_unlike_sites_e": {"Pr1": 1.44, "Pr2": 1.35}, "mean_basin_volumes_Å3": {"Pr": 22.8, "Mn": 17.5, "Sn": 31.8}}, "structure": {"cell": {"a": 4.642, "b": 7.534, "c": 15.182}, "sites": [["Pr", "2a", 0, 0, 0], ["Pr", "4j", 0.5, 0, 0.3742], ["Mn", "8l", 0, 0.3137, 0.3266], ["Sn", "4h", 0, 0.196, 0.5], ["Sn", "4i", 0, 0, 0.2177]], "relaxed_in": "r²SCAN", "starting_structure": "a calculated one from the Materials Project"}, "ground_state": {"method": "r²SCAN", "program": "our DFT code", "energy_above_hull_meV_per_atom": 0, "magnetic_order_without_4f_moments": "antiferromagnetic"}, "run_times": {"this_property": ["Our DFT code, r²SCAN single point with Bader charges (11 atoms, 432 k-points, spin-polarised): 72 s on 16 vCPUs (AMD EPYC)."]}}